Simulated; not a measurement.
{"material": "amorphous SiO₂/largely crystalline HfO₂ with an oxide layer of 50% Ac and 50% Ge", "family": "dipole layers between amorphous silica and largely crystalline hafnia", "design": {"dopant": "Ge", "codopant": "Ac", "share": 50}, "added_cations_1e14_per_cm2": {"Ac": 3.63, "Ge": 3.63}, "method": "Learned potentials made this structure. NEP89 quenched the two films, and PET-MAD relaxed them, and then, with every mass set to 25 u, melted the middle of the stack at 5000 K, held it at 3200 K for 4.5 ps, cooled it to 1400 K in 9 ps and then to 100 K, and relaxed it. r²SCAN at 500 eV (PAW, Γ point, dipole correction) then relaxed it for up to 12 steps, towards 0.12 eV/Å. Atoms tagged 0 stayed where the potentials put them, and those tagged 2 moved as one body. The undoped stacks' and crystalline oxides' values were calculated beforehand in the DFT code, with the same PAW files. A threshold shift is the vacuum step of a blank, which is the same stack with a layer of HfO₂, less this stack's.", "check_against_measurements": "This method missed its check: for six elements, differences between mean shifts were 0.32 V off, where 0.25 was allowed and predicting no change gives 0.44. That supports a large change's direction, and not its size. The other quantities are unchecked. No measured shift was compared for Ac. No measured shift was compared for Ge.", "limits": "There is no silicon channel, gate metal or fixed charge, and the layer was put at the interface by hand. The potentials have no explicit long-range electrostatics. PET-MAD's energies favour large dipoles more than r²SCAN's do, so it probably exaggerates differences between layers. The slab's free faces can set its gap. The melt's height is fixed by an assumed volume for each oxide, which the added thickness mostly repeats.", "note": "This is one small glass. Its step scatters from glass to glass by 0.6 to 1.2 V, depending on the layer, so only the mean of many is a prediction. A state's shares are as the DFT code divides it among the atoms, and another division would give other shares.", "zero_of_the_shifts": "The blank only adds HfO₂ to HfO₂, which should shift nothing, yet its vacuum step lies 0.26 ± 0.05 V from that of the stack with no layer, for an unknown cause. So the zero of these shifts is unsure by about that much, and those from the blank were mostly more negative than the measured ones.", "threshold_shift_of_all_cells_V": {"mean": -0.442, "standard_error": 0.082, "cells": 124, "mean_from_the_stack_with_no_layer": -0.177}, "r2SCAN": {"vacuum_step_hafnia_less_silica_eV": -1.755, "slab_gap_eV": 4.136, "highest_filled_state_shares": {"Si": 0.0, "O": 0.95, "Hf": 0.04, "Ge": 0.0, "Ac": 0.01}, "lowest_empty_state_shares": {"Si": 0.0, "O": 0.43, "Hf": 0.55, "Ge": 0.02, "Ac": 0.0}, "threshold_shift_V": 0.282, "largest_force_left_eV_per_angstrom": 0.815, "dopants": {"Ac": {"effective_coordination_number": 5.67, "oxygen_bond_angstrom": 2.579, "share_of_its_oxygens_on_Si": 0.21, "share_of_its_oxygens_on_Hf": 0.58}, "Ge": {"effective_coordination_number": 3.95, "oxygen_bond_angstrom": 1.773, "share_of_its_oxygens_on_Si": 0.12, "share_of_its_oxygens_on_Hf": 0.62}}, "Si_O_Si_bridges": 46, "oxygens_on_one_Si": 5, "O_O_bonds": 0}, "structure_from_the_learned_potentials": {"cell_angstrom": [10.5, 10.5, 30.0], "elements": "Si Si O O O O O Si O O Si O O O Si O O O Si O O Si Si O O O O Si O O O O Si O Si O Si O Si O O O O O Si O Si Si Si O O Si Si O O O O O O Si O O O O O Si O Si Si O Si O O O O Hf O Hf Hf Hf O O O O O O Hf Hf Hf O O O Hf Hf Hf O O O O O Hf O O O O Hf Hf O O Hf O Hf O O O Hf Hf O O O Hf Hf O O Hf O Hf Hf O Hf O Hf O O O O O O O O O O O O O Ge Ac Ge O O O O O O O Ge Ac Ge O Ac O O O O O Ac", "tags": "0001110101000000110010010001101100011110110111111000000001011011000101102221221221121121121221121121222211112222121212121211112221221111111122221111111111111111111111", "positions_angstrom": [[7.484, 8.54, 6.454], [7.099, 0.85, 6.442], [1.597, 6.34, 6.111], [5.522, 0.409, 12.463], [5.317, 4.601, 12.319], [9.271, 9.021, 12.146], [4.735, 9.194, 9.12], [2.301, 9.016, 11.95], [6.748, 2.186, 5.576], [9.749, 1.106, 11.478], [2.865, 2.581, 6.579], [6.34, 3.605, 7.686], [8.898, 7.745, 6.5], [1.711, 3.65, 6.142], [1.023, 4.974, 6.753], [5.766, 0.5, 7.342], [2.802, 5.446, 12.664], [8.055, 4.507, 12.145], [5.43, 6.338, 6.217], [4.28, 2.982, 5.939], [6.559, 2.498, 11.298], [6.027, 9.98, 8.592], [9.657, 0.68, 8.272], [0.028, 3.411, 11.568], [5.428, 6.012, 7.832], [2.886, 7.628, 8.068], [1.308, 4.886, 8.355], [3.733, 4.208, 12.117], [1.502, 6.23, 10.574], [9.919, 5.189, 6.561], [6.577, 0.25, 9.933], [1.248, 6.984, 15.137], [6.574, 5.019, 8.469], [10.076, 2.051, 9.067], [5.82, 3.424, 6.146], [1.744, 1.886, 10.395], [5.733, 1.133, 11.014], [3.357, 2.949, 13.021], [1.467, 6.219, 12.19], [6.456, 7.503, 5.788], [4.303, 1.427, 10.294], [9.651, 5.232, 10.148], [7.07, 8.876, 8.002], [1.573, 7.752, 12.683], [6.61, 4.101, 11.472], [6.503, 4.831, 10.043], [9.592, 4.711, 11.675], [4.665, 10.292, 13.7], [9.979, 10.029, 11.151], [3.097, 2.569, 8.178], [2.08, 8.963, 5.982], [1.762, 10.338, 6.813], [2.645, 7.499, 6.464], [8.332, 1.097, 7.462], [2.472, 10.2, 8.256], [7.482, 9.965, 5.642], [10.321, 6.966, 8.512], [2.796, 8.596, 10.502], [4.007, 6.961, 5.774], [0.489, 5.814, 9.413], [3.492, 9.368, 12.993], [2.395, 1.121, 6.058], [9.721, 10.017, 9.496], [3.462, 3.878, 10.537], [0.201, 0.15, 7.142], [9.241, 6.435, 7.391], [7.943, 5.784, 8.082], [0.158, 2.127, 10.601], [3.154, 8.936, 8.99], [1.088, 10.028, 11.697], [3.136, 2.45, 9.799], [5.884, 4.93, 5.49], [5.567, 4.19, 22.494], [5.569, 7.69, 22.487], [8.095, 0.696, 22.688], [10.44, 7.63, 20.322], [8.092, 7.695, 22.685], [4.31, 0.69, 24.071], [5.215, 0.772, 20.376], [9.56, 4.192, 24.083], [2.84, 7.687, 22.678], [2.514, 5.762, 17.063], [9.368, 3.664, 18.61], [0.32, 0.703, 22.49], [4.019, 7.508, 18.73], [6.75, 7.491, 19.727], [4.312, 4.188, 24.077], [3.131, 2.635, 14.963], [2.758, 9.158, 19.285], [5.6, 2.442, 24.451], [0.65, 0.387, 15.678], [0.316, 4.19, 22.5], [9.561, 7.693, 24.072], [5.608, 3.826, 17.288], [10.467, 4.123, 20.34], [3.161, 2.436, 24.506], [1.441, 9.501, 20.781], [5.813, 5.77, 16.912], [0.352, 9.445, 24.434], [3.538, 0.525, 19.208], [1.729, 9.441, 22.967], [0.318, 7.689, 22.489], [2.844, 0.693, 22.681], [3.162, 9.438, 24.492], [4.405, 5.936, 20.631], [10.362, 0.678, 20.387], [5.213, 4.002, 20.463], [8.709, 0.726, 18.745], [8.411, 5.948, 24.505], [9.564, 0.694, 24.075], [5.571, 0.7, 22.492], [1.725, 2.44, 22.98], [9.388, 9.416, 20.628], [5.6, 9.441, 24.439], [3.977, 2.46, 20.762], [6.977, 5.943, 22.976], [2.634, 2.384, 19.17], [8.092, 4.193, 22.697], [2.657, 1.93, 17.001], [3.162, 5.943, 24.503], [7.841, 9.326, 19.102], [6.979, 9.445, 22.975], [1.349, 2.302, 20.761], [9.26, 7.998, 18.585], [7.793, 2.515, 19.226], [6.771, 9.99, 20.659], [4.309, 7.688, 24.066], [1.724, 5.937, 22.979], [8.413, 9.444, 24.503], [2.643, 5.809, 19.148], [0.351, 5.945, 24.451], [6.976, 2.444, 22.982], [1.01, 0.763, 18.578], [1.453, 3.809, 15.238], [4.318, 9.117, 20.627], [5.613, 9.334, 14.698], [3.995, 4.056, 18.736], [7.452, 3.127, 16.98], [1.451, 7.535, 18.981], [6.704, 4.419, 19.21], [8.413, 2.443, 24.51], [5.6, 5.942, 24.443], [0.352, 2.44, 24.454], [2.841, 4.189, 22.694], [6.648, 9.277, 17.387], [1.119, 5.436, 15.92], [4.143, 7.411, 16.275], [1.803, 0.379, 16.961], [9.29, 2.39, 20.738], [3.877, 0.783, 14.679], [2.687, 9.388, 17.168], [8.296, 0.295, 15.382], [9.435, 5.874, 20.25], [1.488, 5.84, 20.855], [9.965, 5.098, 16.377], [7.198, 9.487, 15.711], [10.122, 8.758, 14.384], [5.152, 7.565, 20.383], [1.45, 4.112, 18.929], [9.611, 2.405, 16.363], [10.473, 5.7, 12.656], [8.119, 8.015, 15.41], [6.62, 2.447, 20.947], [4.623, 3.592, 15.626], [5.83, 1.883, 18.707], [8.224, 6.002, 17.813]]}, "structure_after_r2SCAN": {"cell_angstrom": [10.5, 10.5, 30.0], "elements": "Si Si O O O O O Si O O Si O O O Si O O O Si O O Si Si O O O O Si O O O O Si O Si O Si O Si O O O O O Si O Si Si Si O O Si Si O O O O O O Si O O O O O Si O Si Si O Si O O O O Hf O Hf Hf Hf O O O O O O Hf Hf Hf O O O Hf Hf Hf O O O O O Hf O O O O Hf Hf O O Hf O Hf O O O Hf Hf O O O Hf Hf O O Hf O Hf Hf O Hf O Hf O O O O O O O O O O O O O Ge Ac Ge O O O O O O O Ge Ac Ge O Ac O O O O O Ac", "tags": "0001110101000000110010010001101100011110110111111000000001011011000101102221221221121121121221121121222211112222121212121211112221221111111122221111111111111111111111", "positions_angstrom": [[7.484, 8.54, 6.454], [7.099, 0.85, 6.442], [1.597, 6.34, 6.111], [5.491, 0.271, 12.35], [5.226, 4.548, 12.328], [9.074, 9.0, 11.979], [4.735, 9.194, 9.12], [2.111, 8.992, 11.81], [6.748, 2.186, 5.576], [9.656, 1.11, 11.442], [2.865, 2.581, 6.579], [6.34, 3.605, 7.686], [8.898, 7.745, 6.5], [1.711, 3.65, 6.142], [1.023, 4.974, 6.753], [5.766, 0.5, 7.342], [2.782, 5.431, 12.642], [7.95, 4.448, 12.111], [5.43, 6.338, 6.217], [4.28, 2.982, 5.939], [6.466, 2.468, 11.297], [6.027, 9.98, 8.592], [9.657, 0.68, 8.272], [-0.064, 3.402, 11.593], [5.428, 6.012, 7.832], [2.886, 7.628, 8.068], [1.308, 4.886, 8.355], [3.648, 4.191, 12.014], [1.364, 6.106, 10.72], [9.919, 5.189, 6.561], [6.583, 0.263, 9.906], [1.264, 6.279, 14.383], [6.574, 5.019, 8.469], [10.076, 2.051, 9.067], [5.82, 3.424, 6.146], [1.712, 1.95, 10.414], [5.678, 1.096, 10.968], [3.164, 2.834, 12.714], [1.317, 6.168, 12.401], [6.456, 7.503, 5.788], [4.251, 1.405, 10.261], [9.578, 5.141, 10.053], [7.07, 8.876, 8.002], [1.376, 7.793, 12.599], [6.507, 4.068, 11.446], [6.433, 4.835, 10.039], [9.468, 4.688, 11.594], [4.548, 10.149, 13.514], [9.829, 10.034, 11.054], [3.097, 2.569, 8.178], [2.08, 8.963, 5.982], [1.762, 10.338, 6.813], [2.645, 7.499, 6.464], [8.332, 1.097, 7.462], [2.472, 10.2, 8.256], [7.482, 9.965, 5.642], [10.321, 6.966, 8.512], [2.732, 8.494, 10.447], [4.007, 6.961, 5.774], [0.465, 5.788, 9.44], [3.273, 9.424, 12.819], [2.395, 1.121, 6.058], [9.583, 10.009, 9.426], [3.483, 3.93, 10.415], [0.201, 0.15, 7.142], [9.241, 6.435, 7.391], [7.943, 5.784, 8.082], [0.118, 2.131, 10.609], [3.154, 8.936, 8.99], [0.942, 9.997, 11.445], [3.108, 2.466, 9.785], [5.884, 4.93, 5.49], [4.999, 3.749, 21.98], [5.002, 7.25, 21.973], [7.527, 0.256, 22.174], [9.95, 7.189, 19.818], [7.524, 7.254, 22.171], [3.743, 0.249, 23.557], [4.684, 0.308, 19.854], [8.992, 3.752, 23.569], [2.273, 7.246, 22.164], [1.963, 5.329, 16.624], [8.882, 3.203, 18.032], [-0.248, 0.262, 21.976], [3.53, 7.039, 18.175], [6.276, 7.009, 19.271], [3.744, 3.747, 23.563], [2.717, 2.309, 14.556], [2.253, 8.691, 18.725], [5.033, 2.001, 23.937], [0.305, 0.081, 15.096], [-0.252, 3.75, 21.986], [8.993, 7.252, 23.558], [5.112, 3.404, 16.824], [9.937, 3.673, 19.805], [2.593, 1.995, 23.992], [0.923, 9.064, 20.231], [5.4, 5.334, 16.479], [-0.216, 9.004, 23.92], [3.007, 0.072, 18.693], [1.161, 9.0, 22.453], [-0.249, 7.248, 21.975], [2.277, 0.252, 22.167], [2.594, 8.997, 23.978], [3.894, 5.477, 20.106], [9.826, 0.241, 19.868], [4.708, 3.522, 19.948], [8.207, 0.244, 18.359], [7.843, 5.507, 23.991], [8.996, 0.253, 23.56], [5.004, 0.26, 21.978], [1.157, 2.0, 22.466], [8.883, 8.969, 20.221], [5.032, 9.0, 23.925], [3.457, 1.993, 20.27], [6.409, 5.502, 22.462], [2.119, 1.945, 18.683], [7.524, 3.753, 22.183], [2.237, 1.535, 16.55], [2.594, 5.502, 23.988], [7.362, 8.855, 18.736], [6.411, 9.004, 22.461], [0.809, 1.849, 20.262], [8.806, 7.584, 18.129], [7.298, 2.06, 18.682], [6.218, 9.508, 20.231], [3.742, 7.247, 23.552], [1.156, 5.497, 22.465], [7.846, 9.003, 23.989], [2.142, 5.362, 18.669], [-0.217, 5.504, 23.937], [6.409, 2.003, 22.468], [0.478, 0.396, 18.031], [0.902, 3.272, 14.778], [3.804, 8.644, 20.07], [5.323, 8.982, 14.383], [3.491, 3.604, 18.248], [6.912, 2.657, 16.44], [0.967, 7.076, 18.484], [6.201, 3.95, 18.699], [7.845, 2.002, 23.996], [5.032, 5.501, 23.929], [-0.215, 1.999, 23.94], [2.273, 3.748, 22.18], [6.201, 8.914, 17.06], [0.72, 4.924, 15.405], [3.702, 6.782, 15.62], [1.347, 0.004, 16.468], [8.756, 1.985, 20.222], [3.916, 0.713, 14.52], [2.126, 8.949, 16.627], [7.958, -0.198, 15.08], [8.936, 5.425, 19.728], [0.963, 5.406, 20.36], [9.54, 4.872, 15.792], [6.816, 9.038, 15.426], [9.713, 8.362, 14.142], [4.628, 7.095, 19.779], [0.959, 3.672, 18.449], [9.121, 2.033, 15.7], [10.205, 5.731, 12.602], [7.672, 7.533, 15.137], [6.104, 1.982, 20.43], [3.894, 3.581, 15.276], [5.303, 1.444, 18.214], [7.748, 5.572, 17.315]]}, "run_times": ["melt and quench of 2 cells with the learned potential PET-MAD, 64 runs (166 atoms): 2,563 to 6,130 s each on 4 vCPUs (AMD EPYC, Intel Xeon).", "r²SCAN relaxation, 128 runs (166 atoms): 280 to 3,673 s each on 16 vCPUs (AMD EPYC, Intel Xeon).", "HSE06 single point, 4 runs (166 atoms): 729 to 1,142 s each on 16 vCPUs (AMD EPYC)."]}